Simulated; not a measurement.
{"formula": "Ba6AgN3", "space_group": "P-1", "property": "plasma frequency and Fermi velocity", "method": {"name": "r²SCAN+rVV10", "program": "The DFT code and BoltzTraP2 26.3.1", "known_error": "In our tests on 28 metals, its plasma frequencies missed the measured ones by 13% in the median and were mostly too high, most of all in the magnets Fe and FeSn, at 1.7 and 2.6 times the measured."}, "notes": ["BoltzTraP2 interpolated the bands from 676 irreducible k-points. The sums over the Fermi surface are at 300 K, without spin–orbit coupling. The plasma frequency is Drude's, unscreened. All electrons are taken to have one mean free path λ, which isn't calculated. Correlations that make electrons heavier are left out.", "These are the figures of the magnetic order that is given, and can change much with that order."], "caution": "The crystal's structure or ground state is in some doubt; see the notes after the results.", "structure": {"cell": {"a": 3.992, "b": 11.515, "c": 14.794, "alpha": 102.87, "beta": 97.72, "gamma": 99.95}, "sites": [["Ag", "2i", 0.0003, 0.1164, 0.3779], ["Ba", "2i", 0.1473, 0.5178, 0.2814], ["Ba", "2i", 0.151, 0.8559, 0.9433], ["Ba", "2i", 0.1611, 0.1934, 0.6242], ["Ba", "2i", 0.3354, 0.9625, 0.2049], ["Ba", "2i", 0.3425, 0.6413, 0.5456], ["Ba", "2i", 0.3545, 0.3218, 0.8902], ["N", "2i", 0.2398, 0.7406, 0.2429], ["N", "2i", 0.2571, 0.4192, 0.589], ["N", "2i", 0.2601, 0.0959, 0.9285]], "relaxed_in": "r²SCAN+rVV10", "starting_structure": "a calculated one from the Alexandria database"}, "values": {"plasma_frequency_eV": 0.79, "rms_fermi_velocity_1e5_m_per_s": 1.74, "resistivity_times_mean_free_path_1e-16_ohm_m2": 149, "lowest_plasma_frequency_eV": 0.44, "highest_plasma_frequency_eV": 1.07, "resistivity_times_mean_free_path_along_best_axis_1e-16_ohm_m2": 82.6, "resistivity_times_mean_free_path_along_worst_axis_1e-16_ohm_m2": 420}, "ground_state": {"method": "r²SCAN+rVV10", "program": "dft", "energy_above_hull_meV_per_atom": 32, "magnetic_order": "antiferromagnetic"}, "notes_on_the_results": {"notes": ["The plasma frequency is 1.07 eV at 26° from a, 0.72 at 22° from [1−11] and 0.44 at 7° from [111], with a root mean square of 0.79. On their own k-mesh, these sums have 0.25 states per eV and atom at the Fermi level.", "The resistivity times λ is 82.6 × 10⁻¹⁶ Ω m² at 26° from a, 178 at 20° from [1−10] and 420 at 10° from [111], with a harmonic mean of 149.", "The remaining notes are on the crystal's structure and ground state.", "The crystal's relaxation began in space group P2_1/m with 20 atoms in the primitive cell, and didn't keep that symmetry.", "Each spin is spread over several atoms or lies between them. The spin density's absolute value adds up to 0.91 μB per formula unit, and the moments within atomic spheres, without their signs, to 0.05. The state that counts as parallel spins has a net moment of 0.46 μB per formula unit, though part of that state's own spin density is opposed, so that its absolute value adds up to 1.02. DFT often gives a metal weak moments that the real one lacks, so this one's may not be real.", "Against the structure on which the magnetic orders were first compared, the lowest one's relaxation strains the crystal by up to 10.1% and shifts atoms by up to 1.70 Å.", "Another opposed order of its spins, which wasn't relaxed, may lie as low, and would have somewhat different moments and bands."]}, "run_times": {"this_property": ["r²SCAN+rVV10 single point with band energies, 8 runs (40 atoms, 100 k-points, spin-polarised): from 4.0 min (bands at 86 k-points) to 20 min (bands at 338 k-points) on 16 vCPUs (Intel Xeon), summing to 89 min.", "BoltzTraP2, band interpolation and Boltzmann transport, 4 runs (40 atoms, 22 bands): from 3 s (36 irreducible k-points) to 5 s (676 irreducible k-points) on 16 vCPUs (AMD EPYC), summing to 14 s.", "Together these used 24 vCPU-hours."]}}